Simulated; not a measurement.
{"material": "amorphous Ti₂₃La₆Te₇₁ oxide", "family": "optical oxide films and glasses", "design": {"base": "Te", "second": "Ti", "second_percent": 23, "third": "La", "third_percent": 6, "fourth": null, "fourth_percent": 0}, "nominal_atomic_percent": {"La": 2.02, "O": 66.33, "Te": 23.91, "Ti": 7.74}, "method": "One cell of this glass, which learned potentials quenched from the melt and DFT then relaxed. One cell's values scatter about the glass's. Springs kept the hot anions from pairing. So fast a quench leaves more disorder than a real glass has, and the composition may really crystallise or unmix. VASP then calculated the cells in r²SCAN+rVV10 at one k-point, without spin. A cell counts as relaxed if no force is over 0.15 eV/Å. A learned potential proposes how the ions follow a strain or a field, and directions in which it slides are pinned. That can leave one cell's modulus a fifth too high. The moduli are Voigt's averages, an upper bound. Neighbours are counted within 1.32 times the cation's usual distance to its three nearest anions, and their means are over the cations. The mean bond length averages each kind of bond's median. The formation energy is from the elements' crystals and molecules, whose runs had their own cutoff and k-meshes, with no correction. The electrons' responses are plain r²SCAN's. The spectrum is of independent electrons on a finer mesh, with the empty bands raised by HSE06's shift. Tauc's line is fitted where α is 30,000 to 200,000 per cm, and no gap is given where it ends well below the cells' lowest transitions. The index is at 633 nm, from ε∞ in a finite field, with that spectrum's dispersion.", "check_against_measurements": {"summary": "Against measurements on dense films and bulk glasses of oxides and oxynitrides, this method's mean error, and its root-mean-square error in a change, were: density 1% low and 5% (45 cases); Young's modulus 18% low and 21% (29 cases); index 1% high and 3% (34 cases); dielectric constant κ 3% low and 37% (76 cases); Tauc gap 13% low and 23% (31 cases, and 1 with no value). Over amorphous materials of all sorts, they were 1% high and 2% for 50 bond lengths, and 1% high and 13% for 53 coordination numbers. No formation energy or thermal conductivity was compared.", "properties": {"density": {"bar": "met", "least_change_taken_as_resolved": "12%"}, "Young's modulus": {"bar": "missed, with an error in a change of 21% (23% among films), against a bar of 11% and 64% for predicting no change", "least_change_taken_as_resolved": "26%"}, "refractive index": {"bar": "missed, with an error in a change of 4.1% among films, against a bar of 3.5% and 19% for predicting no change", "least_change_taken_as_resolved": "7%"}, "dielectric constant κ": {"bar": "missed, with an error in a change of 37% (45% among films), against a bar of 15% and 90% for predicting no change", "least_change_taken_as_resolved": "57%"}, "Tauc gap": {"bar": "missed, with an error in a change of 23%, against a bar of 9% and 39% for predicting no change", "least_change_taken_as_resolved": "26%"}, "mean bond length": {"bar": "missed, with an error in a change of 2.7% among films, against a bar of 2% and 22% for predicting no change", "least_change_taken_as_resolved": "4%"}, "mean coordination number": {"bar": "missed, with an error in a change of 13% (15% among films), against a bar of 10% and 69% for predicting no change", "least_change_taken_as_resolved": "17%"}}}, "atoms_in_the_cell": {"La": 2, "O": 67, "Te": 24, "Ti": 8}, "density_g_per_cm3": 5.19, "youngs_modulus_gpa": 50.138, "mean_coordination": 4.618, "mean_bond_length_angstrom": 1.995, "formation_energy_ev_per_atom": -1.763, "bulk_modulus_gpa": 36.381, "shear_modulus_gpa": 19.734, "failures": [], "structure_from_the_learned_potential": {"cubic_cell_side_angstrom": 11.424, "positions_angstrom": {"La": [[8.845, 1.808, 0.9], [4.218, 7.654, 5.909]], "O": [[9.512, 3.95, 7.663], [2.975, 2.918, 0.796], [1.351, 9.856, 0.396], [0.116, 5.293, 3.301], [11.316, 9.988, 2.405], [5.897, 3.259, 4.835], [4.929, 0.498, 8.638], [6.673, 11.129, 3.692], [0.384, 4.036, 0.772], [2.037, 7.225, 7.286], [4.628, 9.125, 9.06], [1.882, 4.789, 10.279], [4.08, 8.963, 3.888], [7.605, 4.977, 9.65], [0.289, 7.521, 1.486], [0.178, 2.329, 8.635], [8.725, 7.409, 8.681], [8.741, 4.337, 0.322], [5.406, 9.233, 0.234], [11.29, 11.383, 7.573], [2.378, 2.851, 7.021], [1.551, 0.397, 5.713], [2.446, 5.88, 1.524], [6.87, 5.498, 3.147], [4.632, 10.914, 2.032], [10.892, 8.707, 7.372], [3.468, 2.748, 9.552], [6.702, 7.497, 5.109], [6.922, 4.992, 6.816], [6.95, 0.334, 0.718], [5.501, 6.648, 10.528], [4.206, 1.478, 5.96], [10.754, 10.492, 4.999], [0.346, 5.131, 6.068], [0.098, 6.154, 8.551], [6.991, 2.82, 2.261], [6.137, 7.345, 7.641], [0.746, 8.078, 3.924], [9.632, 9.478, 0.619], [9.392, 7.107, 2.074], [8.951, 0.786, 8.007], [10.737, 6.161, 11.124], [9.357, 2.544, 10.022], [10.748, 8.584, 9.942], [0.594, 0.072, 10.164], [5.718, 3.724, 11.271], [9.248, 6.721, 4.414], [4.727, 9.996, 6.396], [11.087, 0.819, 1.398], [8.216, 9.039, 6.764], [11.262, 2.467, 5.786], [3.718, 6.133, 4.05], [4.11, 5.4, 6.726], [3.926, 1.834, 3.262], [8.662, 9.201, 3.763], [8.086, 7.158, 11.28], [1.731, 7.331, 10.449], [9.724, 0.199, 10.677], [2.389, 0.613, 8.277], [5.291, 3.099, 7.682], [1.8, 9.461, 8.638], [6.711, 0.564, 6.576], [2.14, 10.732, 3.186], [10.021, 3.039, 2.767], [4.572, 4.19, 2.415], [8.536, 2.331, 5.688], [9.304, 0.336, 3.24]], "Te": [[0.371, 3.565, 2.583], [7.822, 7.011, 6.767], [1.92, 2.94, 10.615], [4.154, 6.095, 2.276], [7.016, 5.429, 0.076], [7.751, 7.444, 3.408], [11.291, 0.248, 3.376], [7.41, 3.809, 3.811], [1.594, 8.918, 2.205], [9.36, 9.171, 8.444], [6.416, 10.264, 1.662], [3.976, 10.848, 3.896], [8.286, 10.824, 4.663], [0.69, 10.162, 6.337], [9.531, 4.449, 9.875], [3.98, 2.927, 4.798], [5.44, 4.993, 8.0], [10.13, 3.967, 5.891], [4.899, 2.667, 1.229], [2.354, 10.825, 9.789], [5.851, 10.525, 7.763], [6.074, 8.391, 10.056], [1.546, 5.402, 7.552], [7.675, 2.043, 7.347]], "Ti": [[10.411, 1.002, 9.151], [1.093, 6.055, 0.135], [10.865, 6.973, 3.299], [11.023, 10.662, 0.322], [9.774, 7.682, 0.312], [3.875, 1.904, 7.879], [1.03, 1.667, 7.055], [0.761, 7.866, 9.001]]}}, "structure_relaxed_by_dft": {"cubic_cell_side_angstrom": 11.533, "positions_angstrom": {"La": [[8.959, 1.868, 0.938], [4.259, 7.733, 5.937]], "O": [[9.6, 3.96, 7.792], [3.0, 2.956, 0.811], [1.325, 9.943, 0.411], [0.03, 5.354, 3.33], [11.411, 10.082, 2.408], [5.961, 3.28, 4.812], [4.952, 0.482, 8.647], [6.789, 11.312, 3.749], [0.414, 4.079, 0.846], [2.043, 7.276, 7.298], [4.784, 9.265, 9.212], [1.893, 4.773, 10.393], [4.12, 9.068, 3.936], [7.651, 4.973, 9.764], [0.278, 7.586, 1.474], [0.187, 2.281, 8.737], [8.827, 7.423, 8.699], [8.806, 4.372, 0.303], [5.598, 9.354, 0.262], [11.351, 11.47, 7.613], [2.384, 2.83, 7.128], [1.483, 0.428, 5.754], [2.452, 5.938, 1.559], [6.959, 5.566, 3.185], [4.715, 11.007, 2.083], [11.026, 8.777, 7.432], [3.413, 2.63, 9.69], [6.786, 7.569, 5.136], [6.975, 5.025, 6.933], [7.082, 0.343, 0.804], [5.644, 6.792, 10.648], [4.267, 1.531, 6.041], [10.862, 10.567, 5.016], [0.225, 5.256, 6.168], [0.181, 6.18, 8.665], [7.079, 2.939, 2.244], [6.214, 7.428, 7.684], [0.722, 8.169, 3.9], [9.794, 9.537, 0.519], [9.473, 7.281, 2.097], [9.002, 0.812, 8.145], [10.879, 6.172, 11.257], [9.499, 2.595, 10.142], [10.868, 8.543, 9.985], [0.57, 11.519, 10.201], [5.645, 3.881, 11.408], [9.335, 6.824, 4.42], [4.813, 10.056, 6.48], [11.168, 0.798, 1.419], [8.318, 9.081, 6.839], [11.361, 2.573, 5.904], [3.725, 6.253, 4.055], [4.19, 5.496, 6.784], [3.928, 1.857, 3.329], [8.675, 9.308, 3.817], [8.259, 7.156, 11.355], [1.746, 7.362, 10.562], [9.827, 0.251, 10.805], [2.383, 0.558, 8.297], [5.246, 3.182, 7.834], [1.856, 9.507, 8.744], [6.792, 0.571, 6.647], [2.168, 10.816, 3.172], [10.196, 3.026, 2.799], [4.568, 4.27, 2.456], [8.643, 2.353, 5.815], [9.411, 0.305, 3.272]], "Te": [[0.404, 3.644, 2.656], [7.874, 7.071, 6.816], [1.912, 2.935, 10.768], [4.158, 6.167, 2.289], [7.126, 5.516, 0.061], [7.827, 7.529, 3.451], [11.379, 0.228, 3.372], [7.472, 3.869, 3.819], [1.564, 8.999, 2.171], [9.482, 9.177, 8.491], [6.514, 10.401, 1.744], [3.967, 10.937, 3.903], [8.378, 10.942, 4.705], [0.664, 10.289, 6.374], [9.588, 4.49, 9.964], [4.043, 2.942, 4.842], [5.481, 5.075, 8.079], [10.168, 4.014, 6.01], [4.918, 2.788, 1.23], [2.357, 10.941, 9.815], [5.916, 10.626, 7.834], [6.228, 8.527, 10.192], [1.534, 5.47, 7.552], [7.735, 2.034, 7.429]], "Ti": [[10.505, 0.997, 9.242], [1.124, 6.058, 0.122], [10.946, 7.066, 3.312], [11.122, 10.777, 0.301], [9.946, 7.714, 0.319], [3.894, 1.924, 7.956], [1.01, 1.679, 7.111], [0.811, 7.918, 9.086]]}}, "run_times": ["melt and quench on the learned potential PET-MAD-S 1.6 (with VASP's single points, to correct its pressure), 6 runs (98 to 101 atoms): 4,037 to 9,836 s each on 4 vCPUs (AMD EPYC, Intel Xeon).", "r²SCAN+rVV10 relaxation in VASP, 6 runs (98 to 101 atoms): 628 to 3,332 s each on 16 vCPUs (AMD EPYC, Intel Xeon).", "r²SCAN response to a field in VASP, 4 runs (98 to 101 atoms): 2,303 to 4,048 s each on 16 vCPUs (AMD EPYC).", "r²SCAN+rVV10 force constants in VASP, 4 runs (98 to 101 atoms): 679 to 1,067 s each on 16 vCPUs (AMD EPYC, Intel Xeon).", "r²SCAN+rVV10 elastic constants in VASP, 6 runs (98 to 101 atoms): 880 to 2,236 s each on 16 vCPUs (AMD EPYC, Intel Xeon).", "HSE06 levels in VASP, 4 runs (98 to 101 atoms): 191 to 399 s each on 16 vCPUs (AMD EPYC, Intel Xeon).", "r²SCAN optical spectrum in VASP, 4 runs (98 to 101 atoms): 759 to 2,117 s each on 16 vCPUs (AMD EPYC)."]}